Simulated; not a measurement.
{"formula": "Li2C2N8·2H2O", "space_group": "P-1", "property": "phonon spectrum", "method": {"name": "harmonic phonons by finite displacements in r²SCAN+rVV10", "program": "The DFT code for the forces and phonopy 4.13 for the interpolation, with our own scripts for the force constants and sums", "known_error": "In our tests of r²SCAN on insulators without moments, the highest optical frequency at Γ, without any longitudinal shift, was typically 1.3% from the measured one (91 crystals) and the entropy at 298 K 1.2% (62), with nine in ten within about 6 and 4%, but one soft polar mode was 30% too low."}, "notes": ["The force constants are from frozen waves at 8 distinct wavevectors, on a superlattice that is at least 6 Å across.", "The LO–TO splitting is from Born charges and ε∞ found by perturbation theory with r²SCAN.", "The optical frequencies at Γ are without the shift of the longitudinal modes.", "The sums over the modes are given whether or not the crystal survives to each temperature, and leave out anharmonicity and thermal expansion.", "An instability between the calculated wavevectors could be missed, as could a weak one to a uniform strain.", "The Debye temperature is that of a Debye spectrum with the same mean frequency, and can lie far from the usual one, which rests on the sound waves.", "The dispersion's lines are in the reciprocal axes of the conventional cell, and run from Γ up to the wave that doubles the primitive cell. A point with * is interpolated, which is least sure for the lowest branches, and can make a real mode imaginary. At ζ = 0 the longitudinal modes have their shift for that direction. On a superlattice under 10 Å across, a low mode with * can be off by half or more, as one was in our test of HfVGe. Here the interpolation may well make the lowest modes too soft.", "Wavevectors q are in the reciprocal axes of the conventional cell.", "The remaining notes are on the crystal's structure and ground state.", "The gap in r²SCAN+rVV10 is typically 20 to 30% too narrow, by our tests."], "caution": "Some of these results are doubtful; see the notes after them.", "values": {"has_imaginary_modes": false, "highest_frequency_cm-1": 3323, "optical_frequencies_at_gamma_cm-1": [84, 96, 102, 125, 142, 158, 199, 208, 219, 243, 247, 268, 386, 407, 418, 423, 437, 454, 495, 506, 508, 736, 745, 749, 788, 794, 813, 855, 856, 882, 889, 1053, 1080, 1095, 1122, 1130, 1157, 1190, 1201, 1245, 1267, 1344, 1360, 1463, 1606, 1676, 1703, 3161, 3197, 3213, 3219], "highest_longitudinal_frequency_at_gamma_cm-1": 3323, "frequencies_at_zone_boundary_cm-1": {"q = (0, 0, 1/2)": [33, 44, 66, 90, 104, 124, 132, 148, 159, 197, 204, 222, 223, 236, 259, 393, 408, 417, 426, 457, 463, 497, 502, 510, 737, 745, 749, 788, 799, 817, 855, 858, 882, 888, 1055, 1081, 1095, 1120, 1130, 1160, 1192, 1199, 1246, 1266, 1346, 1361, 1463, 1607, 1683, 1704, 3162, 3208, 3223, 3307], "q = (0, 1/2, 0)": [36, 47, 63, 96, 104, 115, 135, 141, 157, 192, 205, 211, 231, 239, 269, 408, 415, 416, 427, 428, 431, 479, 505, 563, 737, 745, 749, 794, 808, 812, 855, 857, 887, 887, 1056, 1079, 1096, 1121, 1129, 1158, 1190, 1202, 1245, 1267, 1344, 1361, 1463, 1607, 1682, 1700, 3161, 3191, 3237, 3238], "q = (0, 1/2, 1/2)": [41, 53, 85, 98, 106, 116, 139, 158, 159, 187, 203, 219, 227, 241, 242, 401, 409, 417, 421, 426, 446, 497, 511, 542, 737, 745, 749, 792, 795, 827, 854, 860, 884, 889, 1058, 1078, 1097, 1120, 1129, 1163, 1191, 1201, 1245, 1267, 1345, 1361, 1462, 1608, 1686, 1700, 3161, 3214, 3242, 3258], "q = (1/2, 0, 1/2)": [60, 83, 141, 155, 159, 160, 180, 204, 212, 221, 223, 233, 251, 256, 275, 379, 411, 411, 428, 451, 463, 486, 494, 504, 742, 749, 754, 784, 790, 800, 917, 926, 938, 958, 1051, 1076, 1091, 1121, 1129, 1150, 1188, 1196, 1242, 1265, 1342, 1352, 1459, 1607, 1674, 1693, 3158, 3181, 3186, 3204], "q = (1/2, 0, 0)": [79, 106, 118, 155, 161, 174, 187, 191, 208, 212, 232, 232, 247, 260, 261, 384, 410, 411, 424, 454, 477, 485, 489, 506, 742, 749, 754, 781, 792, 800, 915, 923, 939, 964, 1051, 1075, 1091, 1119, 1127, 1153, 1190, 1194, 1242, 1264, 1343, 1352, 1459, 1607, 1676, 1693, 3158, 3182, 3196, 3198], "q = (1/2, 1/2, 0)": [89, 105, 133, 135, 152, 180, 183, 200, 215, 226, 231, 234, 240, 255, 258, 398, 411, 412, 417, 437, 457, 487, 492, 526, 743, 749, 753, 784, 788, 800, 919, 920, 939, 963, 1053, 1074, 1093, 1119, 1126, 1153, 1190, 1196, 1242, 1264, 1343, 1352, 1459, 1607, 1677, 1692, 3158, 3182, 3195, 3196], "q = (1/2, 1/2, 1/2)": [100, 111, 114, 146, 153, 175, 178, 198, 215, 222, 229, 231, 247, 251, 273, 398, 406, 410, 422, 438, 462, 476, 488, 528, 740, 750, 754, 785, 788, 800, 921, 925, 939, 957, 1053, 1075, 1092, 1120, 1127, 1151, 1188, 1198, 1241, 1266, 1342, 1352, 1459, 1607, 1676, 1693, 3158, 3180, 3186, 3202]}, "dispersion_cm-1": {"(ζ, 0, 0)": {"ζ = 0": [0, 0, 0, 84, 96, 107, 125, 142, 161, 199, 208, 219, 245, 247, 277, 386, 407, 423, 436, 454, 456, 495, 506, 508, 737, 746, 749, 788, 794, 813, 855, 875, 889, 912, 1053, 1080, 1095, 1122, 1130, 1157, 1190, 1201, 1245, 1267, 1344, 1361, 1463, 1606, 1677, 1703, 3161, 3213, 3219, 3222], "ζ = 1/4*": [36, 65, 105, 120, 130, 157, 164, 173, 197, 204, 210, 227, 234, 248, 269, 386, 410, 422, 438, 454, 462, 487, 492, 506, 740, 747, 752, 784, 795, 803, 890, 901, 911, 939, 1052, 1077, 1093, 1120, 1129, 1155, 1190, 1198, 1244, 1265, 1344, 1356, 1461, 1607, 1676, 1698, 3159, 3196, 3207, 3210], "ζ = 1/2": [79, 106, 118, 155, 161, 174, 187, 191, 208, 212, 232, 232, 247, 260, 261, 384, 410, 411, 424, 454, 477, 485, 489, 506, 742, 749, 754, 781, 792, 800, 915, 923, 939, 964, 1051, 1075, 1091, 1119, 1127, 1153, 1190, 1194, 1242, 1264, 1343, 1352, 1459, 1607, 1676, 1693, 3158, 3182, 3196, 3198]}, "(0, ζ, 0)": {"ζ = 0": [0, 0, 0, 84, 96, 103, 125, 142, 159, 199, 208, 219, 247, 248, 268, 386, 407, 419, 423, 440, 454, 506, 508, 532, 736, 745, 749, 794, 807, 813, 855, 856, 885, 889, 1054, 1080, 1095, 1122, 1130, 1157, 1190, 1201, 1246, 1267, 1344, 1362, 1463, 1606, 1677, 1703, 3161, 3200, 3219, 3246], "ζ = 1/4*": [17, 35, 73, 89, 90, 109, 123, 142, 159, 197, 206, 213, 234, 252, 267, 398, 409, 418, 421, 435, 444, 489, 507, 552, 737, 745, 749, 794, 807, 812, 855, 857, 886, 888, 1055, 1079, 1096, 1121, 1129, 1158, 1190, 1202, 1246, 1267, 1344, 1362, 1463, 1607, 1679, 1702, 3161, 3195, 3227, 3244], "ζ = 1/2": [36, 47, 63, 96, 104, 115, 135, 141, 157, 192, 205, 211, 231, 239, 269, 408, 415, 416, 427, 428, 431, 479, 505, 563, 737, 745, 749, 794, 808, 812, 855, 857, 887, 887, 1056, 1079, 1096, 1121, 1129, 1158, 1190, 1202, 1245, 1267, 1344, 1361, 1463, 1607, 1682, 1700, 3161, 3191, 3237, 3238]}, "(0, 0, ζ)": {"ζ = 0": [0, 0, 0, 84, 96, 102, 125, 142, 159, 199, 208, 219, 243, 247, 294, 386, 407, 419, 423, 452, 454, 500, 506, 508, 736, 745, 749, 794, 798, 813, 855, 858, 882, 889, 1054, 1080, 1096, 1122, 1130, 1157, 1190, 1201, 1247, 1267, 1345, 1362, 1463, 1606, 1683, 1703, 3161, 3211, 3219, 3308], "ζ = 1/4*": [20, 27, 75, 78, 93, 103, 131, 145, 159, 198, 205, 217, 235, 242, 280, 390, 407, 418, 424, 454, 458, 498, 506, 508, 737, 745, 749, 790, 799, 815, 855, 858, 882, 889, 1054, 1080, 1095, 1121, 1130, 1159, 1191, 1200, 1246, 1266, 1345, 1362, 1463, 1607, 1683, 1703, 3161, 3209, 3221, 3308], "ζ = 1/2": [33, 44, 66, 90, 104, 124, 132, 148, 159, 197, 204, 222, 223, 236, 259, 393, 408, 417, 426, 457, 463, 497, 502, 510, 737, 745, 749, 788, 799, 817, 855, 858, 882, 888, 1055, 1081, 1095, 1120, 1130, 1160, 1192, 1199, 1246, 1266, 1346, 1361, 1463, 1607, 1683, 1704, 3162, 3208, 3223, 3307]}}, "density_of_states": {"bin_width_cm-1": 200, "percent_of_modes": [17, 13, 15, 9, 9, 14, 8, 2, 6, 0, 0, 0, 0, 0, 0, 4, 3]}, "mean_frequency_cm-1": 895, "mean_frequency_by_element_cm-1": {"Li": 419, "C": 961, "O": 400, "N": 723, "H": 1691}, "debye_temperature_of_the_mean_frequency_K": 1716, "widest_gap_cm-1": 1451, "branch_groups": [{"branches": 15, "range_cm-1": [0, 298], "kinetic_energy_percent": {"N": 52, "O": 32}}, {"branches": 9, "range_cm-1": [379, 563], "kinetic_energy_percent": {"Li": 56, "N": 28}}, {"branches": 3, "range_cm-1": [736, 755], "kinetic_energy_percent": {"N": 82, "C": 15}}, {"branches": 3, "range_cm-1": [781, 827], "kinetic_energy_percent": {"H": 61, "C": 24, "N": 12}}, {"branches": 4, "range_cm-1": [854, 964], "kinetic_energy_percent": {"H": 94}}, {"branches": 1, "range_cm-1": [1050, 1058], "kinetic_energy_percent": {"N": 74, "C": 26}}, {"branches": 1, "range_cm-1": [1074, 1081], "kinetic_energy_percent": {"N": 90}}, {"branches": 1, "range_cm-1": [1091, 1097], "kinetic_energy_percent": {"N": 92}}, {"branches": 2, "range_cm-1": [1119, 1130], "kinetic_energy_percent": {"N": 98}}, {"branches": 1, "range_cm-1": [1150, 1163], "kinetic_energy_percent": {"N": 100}}, {"branches": 2, "range_cm-1": [1188, 1202], "kinetic_energy_percent": {"N": 99}}, {"branches": 1, "range_cm-1": [1241, 1248], "kinetic_energy_percent": {"N": 90}}, {"branches": 1, "range_cm-1": [1264, 1267], "kinetic_energy_percent": {"N": 99}}, {"branches": 2, "range_cm-1": [1342, 1365], "kinetic_energy_percent": {"C": 50, "N": 50}}, {"branches": 1, "range_cm-1": [1459, 1463], "kinetic_energy_percent": {"C": 65, "N": 35}}, {"branches": 1, "range_cm-1": [1606, 1608], "kinetic_energy_percent": {"C": 92}}, {"branches": 2, "range_cm-1": [1674, 1704], "kinetic_energy_percent": {"H": 94}}, {"branches": 1, "range_cm-1": [3155, 3162], "kinetic_energy_percent": {"H": 92}}, {"branches": 3, "range_cm-1": [3180, 3323], "kinetic_energy_percent": {"H": 95}}], "zero_point_energy_meV_per_atom": 166.4, "vibrational_free_energy_meV_per_atom": {"50 K": 166, "100 K": 165, "200 K": 160, "298 K": 150, "600 K": 98, "1000 K": -13}, "vibrational_entropy_J_per_K_mol_atoms": {"50 K": 0.9, "100 K": 3.0, "200 K": 7.4, "298 K": 11.4, "600 K": 21.6, "1000 K": 31.5}, "isochoric_heat_capacity_J_per_K_mol_atoms": {"50 K": 1.8, "100 K": 4.6, "200 K": 8.5, "298 K": 11.5, "600 K": 17.6, "1000 K": 21.0}, "isochoric_specific_heat_at_298_K_J_per_g_K": 1.11, "mean_on_site_force_constant_N_per_m": {"Li": 79, "C": 846, "O": 519, "N": 610, "H": 238}, "rms_displacement_along_one_axis_at_298_K_Å": null, "rms_displacement_along_one_axis_at_0_K_Å": null, "rms_displacement_by_axis_at_298_K_Å": null}, "structure": {"cell": {"a": 3.322, "b": 7.319, "c": 7.391, "alpha": 83.17, "beta": 87.87, "gamma": 80.76}, "sites": [["Li", "2i", 0.0634, 0.133, 0.2806], ["C", "2i", 0.0447, 0.5784, 0.4377], ["O", "2i", 0.4629, 0.7709, 0.8414], ["N", "2i", -0.0026, 0.7542, 0.4775], ["N", "2i", 0.1125, 0.8517, 0.3259], ["N", "2i", 0.1874, 0.5664, 0.2673], ["N", "2i", 0.2259, 0.7398, 0.2015], ["H", "2i", 0.4027, 0.7683, 0.9742], ["H", "2i", 0.4324, 0.3597, 0.1799]], "relaxed_in": "r²SCAN+rVV10", "starting_structure": "a calculated one from the Materials Cloud three-dimensional crystals database, as copied in the data set Massive Atomic Diversity"}, "ground_state": {"method": "r²SCAN+rVV10", "program": "dft", "energy_above_hull_meV_per_atom": 181, "magnetic_order": "none"}, "notes_on_the_results": {"notes": ["No mode is imaginary at the wavevectors that were calculated. Between them the interpolation dips to 19i cm⁻¹ in a few modes, which is probably its own error. Calculated directly at q = (1/6, 0, 1/6), where it gave 18i, the lowest mode is 26 cm⁻¹.", "The zone's boundary is listed only where a wave doubles the cell. The softest mode there has 61% of its kinetic energy on N, 16% on C and 15% on O, and moves the atoms mostly along a.", "The displacements are unsettled and may be far off, and the sums at 50 to 200 K are less sure than the rest, since they rest on the longest waves, which the interpolation makes too soft."]}, "run_times": {"this_property": ["r²SCAN+rVV10 single point, 56 runs (18 atoms): from 8 s (64 k-points) to 21 s (72 k-points) on 4 vCPUs (AMD EPYC), summing to 12 min.", "r²SCAN+rVV10 single point, 216 runs: from 4 s (36 atoms, 32 k-points) to 24 s (108 atoms, 12 k-points) on 16 vCPUs (AMD EPYC), summing to 36 min.", "r²SCAN DFPT permittivity and Born charges with their ground state (18 atoms, 56 k-points, further k-points of its own for the field's response): 9 s on 16 vCPUs (AMD EPYC).", "phonopy, phonon spectrum and thermal properties from given force constants (18 atoms): 10 s on 4 vCPUs (AMD EPYC).", "phonopy, phonon density of states from given force constants (18 atoms): 4 s on 4 vCPUs (AMD EPYC).", "phonopy, phonon dispersion from given force constants (18 atoms): 2 s on 4 vCPUs (AMD EPYC).", "Together these used 11 vCPU-hours."]}}